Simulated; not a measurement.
{"material": "amorphous Ta₇₂W₂₈ oxide", "nominal_atomic_percent": {"O": 72.53, "Ta": 19.78, "W": 7.69}, "how_its_cells_were_made": "The learned potential PET-MAD-S 1.6 cooled 6 melts of about 101 atoms (starting temperature 4200 to 4500 K) at 91 to 98 K/ps, with its pressure corrected to DFT's, to 45% of their starting temperature, and then to 300 K in a few ps. VASP, in r²SCAN+rVV10 without spin, then relaxed each glass's atoms and volume at 0 K. Springs kept the hot anions from pairing. So fast a quench leaves more disorder than a real glass has, and the composition may really crystallise or unmix.", "cells": 6, "density": {"method": "The volume that VASP's r²SCAN+rVV10 gave after the learned potential's quench.", "known_error": "It was 4% from the measured density (root mean square) in 45 oxide glasses and dense films.", "g_per_cm3": 6.76}, "thermal_conductivity": {"method": "Calculated by the harmonic theory of Allen and Feldman, in r²SCAN+rVV10 without spin, by our plane-wave PAW DFT code. That relaxed each cell's atoms again at its volume, to 0.003 eV/Å, and found its force constants by perturbation theory, at 500 eV and Γ. They were interpolated to 4×4×4 wavevectors, with the long-ranged forces of the Born charges. A mode's diffusivity sums its couplings to the others by the heat flux, and we gave that sum's delta function a Gaussian's standard deviation of 1 to 1.1 meV, which is four spacings of the lower half of the modes. The modes have Bose–Einstein statistics, and the structure is frozen at every temperature. Anharmonicity, the long free paths of sound waves, any electrons' heat and a film's interfaces are left out.", "known_error": "It usually reads low, and it failed its check on films. For about 55 bulk oxide glasses at room temperature, it gave a median 0.8 of the measured value, and 0.65 to 1.1 for eight in ten. About a quarter of those were measured as diffusivities, which we multiplied by our own heat capacities. For 19 oxide and nitride films the median was 0.8 too, but that range was 0.5 to 1.6, and it predicted the changes between one laboratory's films no better than assuming none. In–Zn and In–Ga–Zn oxides read 0.45 to 0.75, and no oxide of Hf or Zr could be checked. Other temperatures are nearly unchecked, and the cold values can be much lower still, as Si₃N₄'s was at 100 K.", "numerical_tests": "In tests on three to fourteen oxide cells each, other k-points, a higher cutoff or HSE06 moved the value at 300 K by under 2%. Twice the atoms moved Al₂O₃'s by 2%, and SiO₂'s by −1 ± 8%. VASP's force constants, with our own sum, agreed within 3% in two cells.", "cautions": ["Some of these results are doubtful; see the notes after them."], "at_300_k_w_per_m_k": 0.571, "its_standard_error_over_the_cells": 0.01, "by_cell_at_300_k_w_per_m_k": {"1": 0.568, "2": 0.572, "3": 0.544, "4": 0.599, "5": 0.608, "6": 0.536}, "thermal_diffusivity_at_300_k_mm2_per_s": 0.285, "by_temperature_w_per_m_k": {"100 K": 0.312, "150 K": 0.411, "200 K": 0.481, "250 K": 0.532, "300 K": 0.571, "400 K": 0.623, "500 K": 0.654, "600 K": 0.674}, "notes_on_the_results": {"cautions": ["In cells 2, 3 and 4, some interpolated modes away from Γ are imaginary, and are left out.", "In cell 3, halving or doubling the Gaussian changes the value at 100 K by 10%."]}}, "minimum_thermal_conductivity": {"method": "Cahill and Pohl's formula, for comparison, with the speeds of sound from Voigt's averages of VASP's r²SCAN+rVV10 elastic constants. For those a learned potential proposed how the ions follow a strain.", "known_error": "For about 75 oxides and nitrides, the value at 300 K was a median 1.0 times the measured one, and 0.7 to 1.6 for eight in ten. Such cells' Young's moduli average about a fifth under the measured ones, so the speeds are probably a tenth low.", "longitudinal_and_transverse_speeds_km_per_s": [3.53, 2.02], "at_300_k_w_per_m_k": 0.65, "at_high_temperature_w_per_m_k": 0.69}, "thermodynamics": {"method": "Our harmonic sums over the same r²SCAN+rVV10 modes of our DFT code, at constant volume.", "known_error": "They weren't checked against measurements. They leave out anharmonicity, expansion, the glass transition and the configurational entropy.", "heat_capacity_j_per_g_k": {"100 K": 0.132, "150 K": 0.191, "200 K": 0.236, "250 K": 0.27, "300 K": 0.297, "400 K": 0.332, "500 K": 0.354, "600 K": 0.367}, "vibrational_entropy_at_300_k_j_per_k_and_mole_of_atoms": 20.6, "zero_point_energy_mev_per_atom": 72.9}, "vibrations": {"method": "Our sums over the same harmonic r²SCAN+rVV10 modes and Allen–Feldman diffusivities of our DFT code, with the cells pooled. A participation ratio is 1 where all atoms share a mode's energy equally.", "known_error": "They weren't checked against measurements. In four cells of various glasses, VASP's wavenumbers agreed within about 5 cm⁻¹ (root mean square). So small a cell describes the lowest band poorly, and overstates a localised mode's participation ratio.", "columns": ["per cent of the modes", "their mean diffusivity in mm²/s", "per cent of the conductivity at 300 K", "their mean participation ratio at Γ", "per cent of the infrared intensity at Γ, by the Born charges of every cell"], "by_wavenumber_per_cm": {"0 to 100": [11.7, 0.487, 27.0, 0.25, 0.9], "100 to 200": [17.8, 0.3, 24.5, 0.36, 4.5], "200 to 300": [15.9, 0.268, 18.1, 0.39, 10.7], "300 to 400": [14.1, 0.249, 13.5, 0.34, 11.2], "400 to 500": [11.0, 0.156, 5.7, 0.22, 8.7], "500 to 600": [6.0, 0.133, 2.2, 0.12, 13.6], "600 to 700": [8.2, 0.224, 4.1, 0.18, 30.4], "700 to 800": [4.6, 0.209, 1.8, 0.16, 12.1], "800 to 900": [3.6, 0.379, 1.9, 0.22, 4.5], "900 to 1000": [5.1, 0.207, 1.1, 0.18, 2.8], "1000 to 1100": [2.1, 0.046, 0.1, 0.06, 0.6]}}, "dielectric_response": {"method": "Perturbation theory in r²SCAN+rVV10 by our DFT code, on a shifted 2×2×2 mesh, with the ions' part from the harmonic modes at Γ. One soft mode can dominate that part in a cell, so these are medians over every cell.", "known_error": "These weren't themselves checked against measurements. In 356 oxide cells both constants were a median 2% above those of a method in VASP, whose static constant erred by about 25% against measured oxides. That one was 1.6 to 1.8 times too high for five of nine films with much La or Zr, and only 0.4 to 0.6 of the four highest measured constants, those of Nb₂O₅, SrTa₂O₆, LaLuO₃ and a bismuth borate.", "electronic_dielectric_constant": 4.03, "static_dielectric_constant": 18.9, "mean_born_charges_e": {"O": -2.36, "Ta": 6.39, "W": 5.75}}, "run_times": ["r²SCAN+rVV10 relaxation, perturbation theory with a field and Allen–Feldman sums in our DFT code, 6 runs (98 to 102 atoms): 511 to 1,452 s each on 16 vCPUs (AMD EPYC, Intel Xeon)."]}